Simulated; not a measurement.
{"formula": "La3Pt", "space_group": "Cmcm", "property": "plasma frequency and Fermi velocity", "method": {"name": "r²SCAN", "program": "The DFT code and BoltzTraP2 26.3.1", "known_error": "In our tests on 28 metals, its plasma frequencies missed the measured ones by 13% in the median and were mostly too high, most of all in the magnets Fe and FeSn, at 1.7 and 2.6 times the measured."}, "notes": ["BoltzTraP2 interpolated the bands from 2520 irreducible k-points. The sums over the Fermi surface are at 300 K, without spin–orbit coupling. The plasma frequency is Drude's, unscreened. All electrons are taken to have one mean free path λ, which isn't calculated. Correlations that make electrons heavier are left out.", "These are the figures of the magnetic order that is given, and can change much with that order."], "caution": "The crystal's structure or ground state is in some doubt; see the notes after the results.", "values": {"plasma_frequency_eV": 2.79, "rms_fermi_velocity_1e5_m_per_s": 2.67, "resistivity_times_mean_free_path_1e-16_ohm_m2": 18.2, "lowest_plasma_frequency_eV": 2.63, "highest_plasma_frequency_eV": 2.92, "resistivity_times_mean_free_path_along_best_axis_1e-16_ohm_m2": 16.7, "resistivity_times_mean_free_path_along_worst_axis_1e-16_ohm_m2": 19.6, "spin_polarisation_of_current_percent": -7}, "structure": {"cell": {"a": 3.983, "b": 12.515, "c": 10.394}, "sites": [["La", "4c", 0, 0.0856, 0.25], ["La", "8f", 0, 0.359, 0.0649], ["Pt", "4c", 0, 0.7708, 0.25]], "relaxed_in": "r²SCAN", "starting_structure": "a calculated one from the Alexandria database"}, "ground_state": {"method": "r²SCAN", "program": "dft", "energy_above_hull_meV_per_atom": 41, "magnetic_order": "ferrimagnetic", "kind_of_order_is_decided_in_this_method": false}, "notes_on_the_results": {"notes": ["The plasma frequency is 2.92 eV along a, 2.82 along c and 2.63 along b, with a root mean square of 2.79.", "The resistivity times λ is 16.7 × 10⁻¹⁶ Ω m² along a, 18.5 along c and 19.6 along b, with a harmonic mean of 18.2.", "The mean plasma frequency is 1.90 eV for the majority spin and 2.05 eV for the minority spin, which add in squares. In these sums the two spins have 0.70 and 0.66 states per eV and atom, with root-mean-square velocities of 2.53 and 2.80 × 10⁵ m/s. With one relaxation time, the current's spin polarisation is 7%, in favour of the minority spin.", "The remaining notes are on the crystal's structure and ground state.", "Another structure of this formula, one built by analogy with a form of La₃Ni, in space group Pnma, lies 32 meV per atom below the crystal.", "The magnetic order is undecided, since a rougher run with opposed spins, which are slight within the atomic spheres, ended near or below parallel spins and wasn't followed up. DFT often gives a metal weak moments that the real one lacks, so this one's may not be real."]}, "run_times": {"this_property": ["r²SCAN single point with band energies, 13 runs (8 atoms, 432 k-points, spin-polarised): from 39 s (bands at 168 k-points) to 66 s (bands at 630 k-points) on 16 vCPUs, summing to 12 min.", "BoltzTraP2, band interpolation and Boltzmann transport, 5 runs (8 atoms): from 4 s (15 bands, 66 irreducible k-points) to 38 s (16 bands, 2,520 irreducible k-points) on 4 vCPUs (AMD EPYC), summing to 60 s.", "Together these used 3.2 vCPU-hours."]}}